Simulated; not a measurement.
{"formula": "Co2NiPtN", "space_group": "P4/mmm", "property": "relaxed structure and formation energy", "method": {"name": "r²SCAN", "program": "our DFT code", "known_error": "On magnetic metals in our tests, it missed measured formation enthalpies by 0.08 eV per atom and volumes by 2% on average. Its competing phases and elements may have used any of our builds. Put on one zero, their energies agreed within 0.13 meV per atom in nine of ten, but about one magnetic run in fifty ended in another state."}, "notes": ["A learned potential took the relaxation's first steps, and DFT finished it. No distortion of lower symmetry was looked for, except any that an order of spins or orbitals brings, so the crystal may be unstable against one.", "The values with spin–orbit coupling rest on a further run, with no atom moved and the spins started along c. All the others leave it out. In our tests on six compounds, our DFT code and VASP differed by 0.01 eV per atom on average in the coupling's effect on the formation energy.", "The hull is built from a list of measured and predicted phases of these elements, in the same method. Most of those were relaxed by a learned potential and then loosely by DFT, which in a few left the potential's cell as it was.", "In our tests the cohesive energies of 22 transition metals missed by 0.4 eV per atom on average, and a compound carries its elements' errors in proportion.", "The states at the Fermi level are averaged over about 0.1 eV.", "Our list of phases has no other structure of this formula, so none was compared.", "r²SCAN can give a metal moments that are too large, or that the real one lacks, and can choose the wrong order."], "values": {"formation_energy_eV_per_atom": -0.022, "energy_above_hull_meV_per_atom": 75, "cohesive_energy_eV_per_atom": 4.94, "band_gap_eV": 0.0, "states_at_fermi_level_per_eV_per_atom": 0.83, "unenhanced_sommerfeld_coefficient_mJ_per_K2_per_mol_of_atoms": 1.95, "density_g_per_cm3": 11.73, "volume_Å3_per_atom": 10.92, "magnetic_order": "ferromagnetic", "kind_of_order_is_decided_in_this_method": true, "net_moment_μB_per_formula_unit": 4.54, "formation_energy_with_spin_orbit_eV_per_atom": -0.01, "band_gap_with_spin_orbit_eV": 0.0, "states_at_fermi_level_with_spin_orbit_per_eV_per_atom": 0.87, "dimensions_of_bonding": 3, "is_polar": false, "nearest_neighbours_Å": {"Co–N": 1.89, "Ni–N": 1.92, "Ni–Pt": 2.67}, "neighbours": {"Co": "2 N at 1.89 Å (180° apart), 4 Co at 2.67 Å, 4 Ni at 2.69 Å and 4 Pt at 2.69 Å", "Ni": "2 N at 1.92 Å (180° apart), 4 Pt at 2.67 Å and 8 Co at 2.69 Å", "Pt": "4 Ni at 2.67 Å and 8 Co at 2.69 Å [cuboctahedron]", "N": "4 Co at 1.89 Å and 2 Ni at 1.92 Å [NCo₄Ni₂ octahedron]"}, "shortest_distances_of_other_pairs_Å": {"Ni–Ni": 3.77, "Pt–Pt": 3.77}, "lowest_mixture_of_other_formulas": [{"formula": "Co2NiPt", "space_group": "Cmcm", "share_of_atoms": 0.8, "formation_energy_eV_per_atom": -0.117, "structure_is_from": "our own calculations"}, {"formula": "N2", "space_group": "Pa-3", "share_of_atoms": 0.2, "formation_energy_eV_per_atom": -0.016, "structure_is_from": "the Materials Project"}], "energy_above_that_mixture_meV_per_atom": 75}, "structure": {"cell": {"a": 3.773, "c": 3.834}, "sites": [["Co", "2e", 0, 0.5, 0.5], ["Ni", "1a", 0, 0, 0], ["Pt", "1c", 0.5, 0.5, 0], ["N", "1b", 0, 0, 0.5]], "relaxed_in": "r²SCAN", "before_relaxation": {"source": "a calculated one from the Alexandria database", "space_group": "P4/mmm", "cell": {"a": 3.784, "c": 3.855}, "sites": [["Co", "2e", 0, 0.5, 0.5], ["Ni", "1a", 0, 0, 0], ["Pt", "1c", 0.5, 0.5, 0], ["N", "1b", 0, 0, 0.5]]}}, "notes_on_the_results": {"notes": ["The formation energy is relative to ferromagnetic fcc Co (lower in r²SCAN than its usual form), ferromagnetic fcc Ni, fcc Pt and N₂ molecules."]}, "run_times": {"relaxation_and_ground_state": ["The learned potential PET-OMat, first guess at the structure, which DFT may not use (5 atoms): 7 s on 4 vCPUs (Intel Xeon).", "Our DFT code, r²SCAN single point, 17 runs: from 6 s (5 atoms, 588 k-points, light settings) to 71 s (10 atoms, 784 k-points, spin-polarised) on 4 vCPUs, summing to 4.8 min.", "Our DFT code, r²SCAN single point, 3 runs (20 atoms, spin-polarised): from 12 s (192 k-points, light settings) to 30 s (392 k-points) on 16 vCPUs, summing to 62 s.", "Our DFT code, r²SCAN relaxation (5 atoms, 686 k-points, spin-polarised, 7 steps): 20 s on 4 vCPUs (AMD EPYC).", "Our DFT code, r²SCAN relaxation, 3 runs (spin-polarised): from 13 s (5 atoms, 686 k-points, 6 steps) to 83 s (20 atoms, 196 k-points, 11 steps) on 16 vCPUs, summing to 1.9 min.", "Our DFT code, r²SCAN single point with band energies (5 atoms, 1,568 k-points, bands at 322 k-points, spin-polarised): 8 s on 16 vCPUs (AMD EPYC).", "Our DFT code, r²SCAN single point with density of states (5 atoms, 384 k-points, 3,072-point k-mesh for the density of states, spin-polarised): 26 s on 4 vCPUs (Intel Xeon).", "Our DFT code, r²SCAN+SOC single point with density of states (5 atoms, 384 k-points, 3,072-point k-mesh for the density of states): 16 s on 16 vCPUs (AMD EPYC).", "Together these used 76 vCPU-minutes."]}}